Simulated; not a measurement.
{"formula": "BaAg2SiTe3Se", "space_group": "P1", "property": "effective masses", "method": {"name": "r²SCAN+rVV10 without spin–orbit coupling or phonons, as the bare bands' conductivity masses, averaged over each edge's carriers at 300 K", "program": "The DFT code and BoltzTraP2 26.3.1"}, "notes": ["A carrier's mass is the harmonic mean over directions.", "The distance to the next band is the least at one k-point, among the states within 0.1 eV of the edge.", "Spin–orbit coupling on its heavy atoms can change the masses markedly.", "Coordinates of k are in the reciprocal axes of the conventional cell.", "The remaining notes are on the crystal's structure and ground state.", "The ground state's two gaps alone don't show whether spin–orbit coupling has inverted the bands.", "r²SCAN+rVV10 puts Cu's and Ag's filled d levels too high, so such a compound's gap is typically 0.6 to 1.1 eV too narrow, and can close."], "caution": "Some of these results are doubtful; see the notes after them.", "structure": {"cell": {"a": 6.683, "b": 6.828, "c": 6.852, "alpha": 112.75, "beta": 113.96, "gamma": 100.95}, "sites": [["Ag", "1a", 0, 0, 0], ["Ag", "1a", 0.3298, 0.3334, 0.959], ["Ba", "1a", 0.1504, 0.6768, 0.4561], ["Si", "1a", 0.6837, 0.1622, 0.4627], ["Te", "1a", 0.3242, 0.8071, 0.0724], ["Te", "1a", 0.6249, 0.5151, 0.4632], ["Te", "1a", 0.6971, 0.1958, 0.8477], ["Se", "1a", 0.0277, 0.1531, 0.4764]], "relaxed_in": "r²SCAN+rVV10", "starting_structure": "a calculated one from the Open Quantum Materials Database"}, "values": {"electron_mass_mₑ": 0.4, "electron_masses_by_direction_mₑ": {"at 12° from [110]": 0.31, "at 19° from [101]": 0.43, "at 10° from [1−1−1]": 0.52}, "electron_density_of_states_mass_mₑ": 0.41, "effective_density_of_conduction_states_at_300_K_per_cm3": 6.5e+18, "conduction_bottom_at": "zone-boundary point k = (0.5, 0.5, −0.5)", "distance_to_the_next_conduction_band_eV": 1.65, "hole_mass_mₑ": 0.32, "hole_masses_by_direction_mₑ": {"at 26° from [111]": 0.24, "at 2° from [1−11]": 0.31, "at 21° from [10−1]": 0.51}, "hole_density_of_states_mass_mₑ": 0.33, "effective_density_of_valence_states_at_300_K_per_cm3": 4.8e+18, "valence_top_at": "zone-boundary point k = (0.5, 0.5, −0.5)", "distance_to_the_next_valence_band_eV": 1.45}, "ground_state": {"method": "r²SCAN+rVV10", "program": "dft", "energy_above_hull_meV_per_atom": 35, "magnetic_order": "none"}, "notes_on_the_results": {"notes": ["The gap of these bands, 0.15 eV, is well under HSE06's with spin–orbit coupling, 0.55, so a light band's mass is probably too light."], "on_the_method": {"known_error": "These bands' gap is far from HSE06's, which our tests don't cover, and a light band's mass can then be off by a factor of two or more."}}, "run_times": {"this_property": ["r²SCAN+rVV10 single point with band energies, 5 runs (8 atoms, 100 k-points): from 21 s (bands at 112 k-points) to 31 s (bands at 240 k-points) on 16 vCPUs (AMD EPYC), summing to 2.0 min.", "BoltzTraP2, band interpolation and Boltzmann transport (8 atoms, 2 bands, 589 irreducible k-points): 7 s on 4 vCPUs (AMD EPYC).", "Together these used 33 vCPU-minutes."]}}